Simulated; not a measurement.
{"step": "BCl3* → BCl2* + Cl*", "covered_by": "B*, 26 in the cell, or 23.4 a nm²", "face": "Mo(321)", "about": "Part of a network of reactions for the thermal atomic layer deposition of Mo on itself. The slab was cut from the crystal at rev-vdW-DF2's lattice (a = 3.149 Å), and is 8.2 Å thick, with its lowest 45% of atoms held. It has narrow (110) terraces, between close-packed steps. In rev-vdW-DF2's tests of this slab with Cl, CO and an adatom, a finer k-mesh than the energies' moved an energy of adsorption by up to 0.02 eV (0.9%), a wider cell (where the site was the same) by 0.010 eV (0.5%), and more held layers by 0.007 eV (0.4%), where the percentages are of those energies' mean size.", "method": "Plane-wave PAW DFT in our DFT code. rev-vdW-DF2 made the structures and vibrations, from starts that learned potentials proposed, and r²SCAN+rVV10, optB88-vdW and RPBE are single points on those structures. optB88-vdW is close kin to rev-vdW-DF2, so their agreement shows little. RPBE has no dispersion, so it binds large fragments too weakly, to the slab and to each other. A star marks what is adsorbed. Energies are electronic, with no zero-point energy unless they say so. PET-MAD ran with D3 dispersion. The slab is Mo66, with its lowest 30 atoms held, in a cell of 1.11 nm² by 25 Å, with a dipole correction. Its k-mesh is 2×2 shifted for structures and 3×3 for energies, which are extrapolated from a Gaussian smearing of 0.2 eV. Each energy had a search for lower electronic states. rev-vdW-DF2's also tested for a magnet, and the other methods have spin only where it found one. In a bond or a structure the slab's atoms are marked (s) and the layer's (l), and z is from the slab's highest atom under the layer alone. Atoms count as bonded within 1.22 times the sum of their covalent radii plus 0.1 Å, and hollows of different stacking aren't told apart. Wavenumbers are with the slab held still, so by the reduced mass the stretch of a bond to one of its atoms is too low, by up to about half where that atom is much the lighter. The layer is held still too, so the stretch of a heavy atom's bond to one of its light atoms can be several times too low. The layer serves as the surface. Its atoms stay near their places in the lowest arrangement found in which all touch the slab, and none of the slab's moves by over about 1.8 Å. Each energy is taken against that layer alone. Whatever the equation names is added to the whole layer. Whether such a layer would form, or last at a process's temperature, isn't tested here. Each reactant and product is at its lowest found, in a cell of its own with the whole layer.", "the_layer_alone_in_rev-vdW-DF2": {"copies_by_their_bonds": {"B to 3 Mo": 17, "B to 4 Mo": 5, "B to 5 Mo": 3, "B to 2 Mo": 1}, "contacts_of_bonding_length_between_copies": {"B–B": 41}, "it_rebuilds_the_face": "It moves atoms of the slab by up to about 1.4 Å."}, "search": "The learned potential PET-MAD began 18 scans and 40 guesses with the bonds half made, and refined the lowest. DFT tried 4 of its lowest paths, and a lower one may exist. Moves between sites are taken to be faster than the step.", "known_errors": ["Against 15 barriers of small molecules on Ru, Rh, Ir and NiAl, derived from measurements (three are those of functionals that match molecular beams, one of them RPBE), the mean absolute error was 0.41 eV (46% of the mean size) in rev-vdW-DF2, 0.50 (55%) in r²SCAN+rVV10, 0.35 (39%) in optB88-vdW and 0.16 (18%) in RPBE. On average rev-vdW-DF2 put the 7 from the gas 0.56 eV (77%) too low, the 5 splittings on the surface 0.29 eV (31%) too low and the 3 recombinations 0.28 eV (22%) too high. In rev-vdW-DF2, 29 differences between them of over 0.2 eV (0.87 on average) were 58% off, and 86% had the right sign. So rev-vdW-DF2 missed our pass mark (0.2 eV and 25%, with differences under 50% off and 85% right in sign). RPBE met it. Trends between faces are barely tested. No measured case had a halogen, a precursor or a large ligand, or was on Mo or a silicide.", "That check is of clean faces. Among spectators only two values were checked, water's binding among O on Ru and CO's barrier to burning among O on Rh (with 0.44 of a layer, against the measured 0.5), and the mean absolute error was 0.18 eV (20% of the mean size) in rev-vdW-DF2, 0.33 (37%) in r²SCAN+rVV10, 0.18 (21%) in optB88-vdW and 0.27 (30%) in RPBE. These are too few for a pass.", "A lower arrangement may exist. A fragment that is no step's reactant has seldom had such a start.", "Of 161 random states and tops on covered faces, a search twice as long from another seed found one lower by over 0.1 eV for 29 (18%), by 1.12 eV at most, and only a higher one for 25. It found one for 1 of the 2 that had none.", "In 14 random cases with no spin in the narrower cells, VASP's r²SCAN+rVV10 gave the saddles' heights over their two ends within 0.008 eV of this program's on average (1.0% of their mean size), and 0.04 eV at worst."], "outcome": "The top is a saddle that was converged on DFT's forces, with a negative curvature along its mode. DFT relaxations from its two sides gave the structures before and after it. Those could stop at 0.05 eV/Å, so either may be a shelf and no true minimum.", "top_above_the_reactants_eV": {"covered": {"rev-vdW-DF2": 0.02, "r²SCAN+rVV10": 0.03, "optB88-vdW": 0.02, "RPBE": 0.05, "range": "0.03 eV, of values near zero (0.01 eV without RPBE)"}, "clean": {"rev-vdW-DF2": 0.03, "r²SCAN+rVV10": 0.02, "optB88-vdW": 0.03, "RPBE": 0.04}}, "top_above_the_free_molecule_eV": {"covered": {"rev-vdW-DF2": -0.92, "r²SCAN+rVV10": -0.99, "optB88-vdW": -0.78, "RPBE": 0.26, "range": "1.25 eV, 169% of their mean size (0.21 eV without RPBE)", "signs": "differ, but only by RPBE's"}, "clean": {"rev-vdW-DF2": -2.33, "r²SCAN+rVV10": -2.64, "optB88-vdW": -2.3, "RPBE": -1.26}}, "top_above_the_products_eV": {"covered": {"r²SCAN+rVV10": 0.26, "optB88-vdW": 0.55, "RPBE": 0.57}}, "reaction_energy_eV": {"covered": {"r²SCAN+rVV10": -0.24, "optB88-vdW": -0.53, "RPBE": -0.52, "signs": "agree"}}, "rise_of_the_top_from_the_clean_face_eV": {"rev-vdW-DF2": 1.4, "r²SCAN+rVV10": 1.65, "optB88-vdW": 1.52, "RPBE": 1.52, "range": "0.25 eV, 16% of their mean size (0.25 eV without RPBE)", "signs": "agree"}, "rates": {"about": "By transition-state theory, at kT/h over the highest in free energy of the top and the two sides, with no tunnelling, diffusion or count of equivalent paths. Where two fragments meet, a constant is per site, and is to be multiplied by both coverages. The adsorbate's atoms vibrate harmonically on a rigid slab, with imaginary modes and those under 50 cm⁻¹ raised to that, which understates the entropy of what is loosely bound. They leave out the layer's own vibrations and the entropy of its arrangements.", "°C": [200, 300, 400], "forward": {"rev-vdW-DF2_zero_point_change_to_the_top_eV": -0.01, "rev-vdW-DF2_prefactor_over_the_top_at_300_°C_per_s": "3.1e+12", "log10_rate_constant_per_s": {"rev-vdW-DF2": [12.4, 12.5, 12.5], "r²SCAN+rVV10": [12.3, 12.4, 12.4], "optB88-vdW": [12.4, 12.5, 12.5], "RPBE": [12.1, 12.2, 12.2], "range": [0.3, 0.3, 0.3], "range_without_RPBE": [0.1, 0.1, 0.1]}}, "backward": {"rev-vdW-DF2_zero_point_change_to_the_top_eV": -0.02, "rev-vdW-DF2_prefactor_over_the_top_at_300_°C_per_s": "8.1e+11", "log10_rate_constant_per_s": {"rev-vdW-DF2": [8.5, 9.1, 9.6], "r²SCAN+rVV10": [9.3, 9.7, 10.1], "optB88-vdW": [6.2, 7.2, 8.0], "RPBE": [6.0, 7.1, 7.8], "range": [3.3, 2.6, 2.3], "range_without_RPBE": [3.1, 2.5, 2.1]}}, "from_the_gas": {"about": "Of an ideal gas that is trapped at every collision, and then either leaves or takes this step, on 15 sites a nm².", "collisions_per_site_and_s_at_10_Pa": [7500.0, 6800.0, 6300.0], "log10_chance_per_collision": {"rev-vdW-DF2": [0.0, 0.0, 0.0], "r²SCAN+rVV10": [0.0, 0.0, 0.0], "optB88-vdW": [0.0, 0.0, 0.0], "RPBE": [-7.6, -7.0, -6.5], "range": [7.6, 7.0, 6.5], "range_without_RPBE": [0.0, 0.0, 0.0]}}}, "in_rev-vdW-DF2": {"apart": {"BCl3*": "B to 1 B and 1 Mo; Cl to 1 Mo (×2)", "Cl*": "Cl to 1 B", "BCl2*": "B to 2 B; Cl to 1 Mo"}, "along_the_path": {"before": {"eV_against_the_top_on_the_structures_mesh": -0.01, "parting_B2–Cl3_Å": 1.98, "bonded": "B to 1 B and 1 Mo; Cl to 1 Mo (×2)"}, "top": {"eV_against_the_top_on_the_structures_mesh": 0.0, "parting_B2–Cl3_Å": 2.11, "bonded": "B to 1 B and 1 Mo; Cl to 2 Mo; Cl to 1 Mo"}, "after": {"eV_against_the_top_on_the_structures_mesh": -0.44, "parting_B2–Cl3_Å": 3.35, "bonded": "B to 2 B; Cl to 2 Mo; Cl to 1 Mo"}}, "at_the_top": {"bonds_to_the_slab_Å": {"B2–B(l)": [1.77], "B2–Mo(s)": [2.46], "Cl3–Mo(s)": [2.51, 2.91], "Cl4–Mo(s)": [2.52]}, "own_bonds_Å": {"Cl1–B2": 1.78, "B2–Cl3": 2.11, "B2–Cl4": 1.93}, "bader_charge_e": -0.55, "bader_charges_e": {"Cl1": -0.66, "B2": 1.19, "Cl3": -0.51, "Cl4": -0.56}, "work_function_eV": {"the_layer_alone": 5.26, "with_it": 5.28}, "wavenumbers_cm-1": "26 80 86 98 140 185 231 250 272 345 516 821", "structure_Å": "Cl1 0.00 0.00 3.70; B2 0.95 0.90 2.50; Cl3 0.38 2.93 2.51; Cl4 2.78 1.19 3.05; Mo(s) 2.15 2.28 0.86; B(l) 0.82 0.38 0.81; Mo(s) -0.76 3.04 -0.17"}}, "notes": ["In RPBE the reactant lies above the free molecule at this structure, so barriers and rates from that state mean little there."], "doubts": ["Some of these results are doubtful; see the notes after them."], "notes_on_the_results": {"doubts": ["BCl3* moves an atom of the slab or the layer by 1.22 Å, so it doesn't simply lie on the face as that was cut.", "In rev-vdW-DF2 2 of 5 starts of BCl3* didn't stay as they were. The lowest of those became BCl2* + Cl*, 0.08 eV below the given state, which may be short-lived.", "In rev-vdW-DF2 2 of 5 starts of BCl3* on the clean face didn't stay as they were. The lowest of those became BCl* + 2 Cl*, 1.48 eV below the given state, which may be short-lived.", "Cl* moves an atom of the slab or the layer by 0.88 Å, so it doesn't simply lie on the face as that was cut.", "On a rigid slab the saddle has no imaginary mode, so its lowest one is left out of the rates.", "The top moves an atom of the slab or the layer by 1.2 Å, so it doesn't simply lie on the face as that was cut.", "The top is taken against the reactant's rearranged layer too."]}, "run_times": ["a search for a fragment's layers with the learned potential PET-MAD (92 atoms): 2,033 s on 16 vCPUs (AMD EPYC).", "anneals by molecular dynamics, and relaxations with a learned potential, and not DFT (92 atoms): 114 s on one shared H100.", "relaxations with a learned potential, and not DFT (92 atoms): 2 s on one shared H100.", "rev-vdW-DF2 relaxation of a slab in our DFT code, 5 runs (92 atoms): 84 to 313 s each on 16 vCPUs (AMD EPYC, Intel Xeon).", "rev-vdW-DF2 single point on a slab in our DFT code, with a search for lower electronic states, 6 runs (92 to 96 atoms): 26 to 962 s each on 16 vCPUs (AMD EPYC, Intel Xeon).", "a search for a fragment's poses with the learned potential PET-MAD (96 atoms): 510 s on 16 vCPUs (Intel Xeon).", "a search for a step's saddles with the learned potential PET-MAD (96 atoms): 793 s on 16 vCPUs (Intel Xeon).", "rev-vdW-DF2 search for a saddle and its ends in our DFT code, with the learned potential PET-MAD choosing the steps (96 atoms): 3,432 s on 16 vCPUs (Intel Xeon).", "r²SCAN+rVV10 single point on a slab in our DFT code, with a search for lower electronic states, 3 runs (92 to 96 atoms): 175 to 341 s each on 16 vCPUs (AMD EPYC, Intel Xeon).", "optB88-vdW single point on a slab in our DFT code, with a search for lower electronic states, 3 runs (92 to 96 atoms): 77 to 284 s each on 16 vCPUs (AMD EPYC, Intel Xeon).", "RPBE single point on a slab in our DFT code, with a search for lower electronic states, 3 runs (92 to 96 atoms): 43 to 318 s each on 16 vCPUs (AMD EPYC, Intel Xeon).", "rev-vdW-DF2 force constants of an adsorbate by finite differences in our DFT code (96 atoms): 638 s on 16 vCPUs (Intel Xeon)."]}